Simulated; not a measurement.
{"formula": "SrLa4Al4TiO15", "space_group": "Cmmm", "property": "electronic permittivity and Born charges", "method": {"name": "HSE06 perturbation theory, with the ions held, on the structure from r²SCAN", "program": "dft", "known_error": "In our tests of HSE06 on 19 crystals without moments, the electronic permittivity was typically 2% from the measured one, and at worst 35% too low."}, "notes": ["The indices and the reflectance, at normal incidence, hold well below the gap and above the vibrations, and the polarisability is by Clausius and Mossotti's relation. A single permittivity is a mean over directions, and the single index and the reflectance follow from the mean electronic permittivity. The principal indices are listed lowest first, and the birefringence is their spread.", "Tensors have x along a and y in the plane of a and b, and a Born tensor is that of the atom at its site's listed position, with a row for each direction of the field. An element's sites are numbered in the structure's order.", "The structure's stability wasn't tested in HSE06.", "The remaining notes are on the crystal's structure and ground state.", "In a wide-gap oxide of Ti, V, Nb, Ta, Mo or W, the gap in r²SCAN is typically 0 to 15% below the measured edge of absorption, by our tests."], "caution": "Some of these results are doubtful; see the notes after them.", "structure": {"cell": {"a": 5.378, "b": 26.954, "c": 3.822}, "sites": [["Sr", "2a", 0, 0, 0], ["La", "4i", 0, 0.2, 0], ["La", "4i", 0, 0.3973, 0], ["Al", "4j", 0, 0.1013, 0.5], ["Al", "4j", 0, 0.2992, 0.5], ["Ti", "2c", 0.5, 0, 0.5], ["O", "2b", 0.5, 0, 0], ["O", "4f", 0.25, 0.25, 0.5], ["O", "4i", 0, 0.1031, 0], ["O", "4i", 0, 0.2998, 0], ["O", "8q", 0.2485, 0.4478, 0.5], ["O", "8q", 0.2487, 0.3491, 0.5]], "relaxed_in": "r²SCAN", "starting_structure": "a calculated one from the Alexandria database"}, "values": {"electronic_permittivity": 4.33, "refractive_index": 2.08, "principal_refractive_indices": [2.066, 2.087, 2.088], "birefringence": 0.022, "reflectance_below_the_gap": 0.123, "electronic_polarisability_Å3_per_formula_unit": 34.8, "electronic_permittivity_tensor": [[4.27, 0, 0], [0, 4.36, 0], [0, 0, 4.36]], "born_charges_e": [{"site": "Sr", "mean": 2.61, "tensor": [[2.92, 0, 0], [0, 2.33, 0], [0, 0, 2.58]]}, {"site": "La1", "mean": 4.45, "tensor": [[4.39, 0, 0], [0, 4.57, 0], [0, 0, 4.38]]}, {"site": "La2", "mean": 4.32, "tensor": [[4.1, 0, 0], [0, 4.44, 0], [0, 0, 4.41]]}, {"site": "Al1", "mean": 3.21, "tensor": [[3.45, 0, 0], [0, 3.2, 0], [0, 0, 2.98]]}, {"site": "Al2", "mean": 2.97, "tensor": [[2.92, 0, 0], [0, 3.05, 0], [0, 0, 2.95]]}, {"site": "Ti", "mean": 5.7, "tensor": [[4.87, 0, 0], [0, 5.65, 0], [0, 0, 6.57]]}, {"site": "O1", "mean": -2.95, "tensor": [[-1.56, 0, 0], [0, -2.02, 0], [0, 0, -5.28]]}, {"site": "O2", "mean": -2.47, "tensor": [[-2.45, 0.05, 0], [0.03, -2.55, 0], [0, 0, -2.43]]}, {"site": "O3", "mean": -2.5, "tensor": [[-2.68, 0, 0], [0, -2.32, 0], [0, 0, -2.48]]}, {"site": "O4", "mean": -2.48, "tensor": [[-2.42, 0, 0], [0, -2.56, 0], [0, 0, -2.47]]}, {"site": "O5", "mean": -2.6, "tensor": [[-2.75, 0.82, 0], [0.71, -2.9, 0], [0, 0, -2.16]]}, {"site": "O6", "mean": -2.48, "tensor": [[-2.46, 0.07, 0], [-0.01, -2.51, 0], [0, 0, -2.48]]}]}, "ground_state": {"method": "r²SCAN", "program": "dft", "energy_above_hull_meV_per_atom": 9, "magnetic_order": "none"}, "notes_on_the_results": {"notes": ["Those differ slightly, which adds to the error of any difference between the runs, and can by itself fail a check.", "The field's k-mesh was a little too coarse. So HSE06's response is corrected by two thirds of the change that r²SCAN shows from that mesh to a converged one, since HSE06's electronic permittivity changed by about that share in our tests. Uncorrected, the mean electronic permittivity is 4.30."]}, "run_times": {"this_property": ["HSE06 single point (25 atoms, 12 k-points): 16 s on 16 vCPUs (AMD EPYC).", "HSE06 DFPT permittivity and Born charges with their ground state (25 atoms, 12 k-points): 10 min on 16 vCPUs (AMD EPYC).", "r²SCAN DFPT permittivity and Born charges with their ground state (25 atoms, 12 k-points): 50 s on 16 vCPUs (AMD EPYC).", "r²SCAN DFPT permittivity and Born charges with their ground state (25 atoms, 30 k-points, further k-points of its own for the field's response): 33 s on 16 vCPUs (AMD EPYC).", "Together these used 3.2 vCPU-hours."]}}